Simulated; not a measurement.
{"formula": "C18H20O", "space_group": "P-1", "property": "electric field gradients and quadrupole couplings", "method": {"name": "r²SCAN+rVV10", "program": "dft", "known_error": "In our tests on 74 crystals, 83 quadrupole couplings of various elements lay typically 10% from the measured ones, and within 25% four times in five, though small ones can be far off."}, "notes": ["The gradients are for atoms at rest. Vzz is the tensor's principal value of largest size. A coupling is the size of eQVzz/h, for the isotope's tabulated quadrupole moment Q (Stone, IAEA, INDC(NDS)-0833, 2021). A site's number counts its element's sites in the structure's order.", "Our tests had no ²H. Where water or a CH₃, NH₃ or NH₄ group turns, a measured coupling is an average, and can be far smaller.", "The remaining notes are on the crystal's structure and ground state.", "In a crystal of molecules, the gap in r²SCAN+rVV10 was typically 35 to 45% narrower than by G₀W₀ in our tests."], "caution": "The crystal's structure or ground state is in some doubt; see the notes after the results.", "structure": {"cell": {"a": 6.698, "b": 9.964, "c": 11.115, "alpha": 67.95, "beta": 76.35, "gamma": 85.64}, "sites": [["C", "2i", -0.0111, 0.3499, 0.3657], ["C", "2i", 0.0594, 0.432, 0.8177], ["C", "2i", 0.1125, 0.5753, 0.7355], ["C", "2i", 0.0784, 0.8989, 0.1503], ["C", "2i", 0.0967, 0.637, 0.203], ["C", "2i", 0.1673, 0.3569, 0.9286], ["C", "2i", 0.1437, 0.4175, 0.3889], ["C", "2i", 0.1801, 0.8698, 0.5938], ["C", "2i", 0.1578, 0.7894, 0.1129], ["C", "2i", 0.1982, 0.5614, 0.3058], ["C", "2i", 0.2545, 0.3368, 0.4971], ["C", "2i", 0.3071, 0.8099, 0.9856], ["C", "2i", 0.388, 0.9464, 0.8962], ["C", "2i", 0.3702, 0.6316, 0.3272], ["C", "2i", 0.3766, 0.6894, 0.9523], ["C", "2i", 0.3978, 0.1609, 0.2502], ["C", "2i", 0.5326, 0.9607, 0.7797], ["C", "2i", 0.4771, 0.2965, 0.1635], ["H", "2i", -0.0275, 0.8771, 0.2458], ["H", "2i", 0.0701, 0.349, 0.0254], ["H", "2i", 0.1246, 0.8557, 0.6988], ["H", "2i", 0.1147, 1.0115, 0.0888], ["H", "2i", 0.1703, 0.9832, 0.5318], ["H", "2i", 0.2324, 0.6278, 0.753], ["H", "2i", 0.2021, 0.2246, 0.5473], ["H", "2i", 0.3073, 0.4152, 0.9144], ["H", "2i", 0.2091, 0.2466, 0.9356], ["H", "2i", 0.2308, 0.3867, 0.5717], ["H", "2i", 0.3399, 0.8351, 0.578], ["H", "2i", 0.3393, 0.0423, 0.9185], ["H", "2i", 0.3213, 0.6571, 0.4174], ["H", "2i", 0.2821, 0.1505, 0.3397], ["H", "2i", 0.3154, 0.583, 0.0191], ["H", "2i", 0.4204, 0.3378, 0.4569], ["H", "2i", 0.4225, 0.7317, 0.2437], ["H", "2i", 0.4229, 0.3915, 0.1863], ["H", "2i", 0.5015, 0.5598, 0.3406], ["H", "2i", 0.4057, 0.933, 0.2873], ["O", "2i", 0.0537, 0.7924, 0.5546]], "relaxed_in": "r²SCAN+rVV10", "starting_structure": "a measured one from the Crystallography Open Database"}, "values": {"sites": {"C1": {"Vzz_1e21_V_per_m2": -3.52, "asymmetry": 0.33}, "C2": {"Vzz_1e21_V_per_m2": 2.68, "asymmetry": 0.27}, "C3": {"Vzz_1e21_V_per_m2": 1.69, "asymmetry": 0.2}, "C4": {"Vzz_1e21_V_per_m2": 2.6, "asymmetry": 0.31}, "C5": {"Vzz_1e21_V_per_m2": 1.5, "asymmetry": 0.71}, "C6": {"Vzz_1e21_V_per_m2": 0.64, "asymmetry": 0.38}, "C7": {"Vzz_1e21_V_per_m2": 1.67, "asymmetry": 0.49}, "C8": {"Vzz_1e21_V_per_m2": 4.38, "asymmetry": 0.09}, "C9": {"Vzz_1e21_V_per_m2": 2.51, "asymmetry": 0.73}, "C10": {"Vzz_1e21_V_per_m2": 2.55, "asymmetry": 0.27}, "C11": {"Vzz_1e21_V_per_m2": 0.72, "asymmetry": 0.7}, "C12": {"Vzz_1e21_V_per_m2": 2.73, "asymmetry": 0.35}, "C13": {"Vzz_1e21_V_per_m2": 2.86, "asymmetry": 0.14}, "C14": {"Vzz_1e21_V_per_m2": 0.63, "asymmetry": 0.79}, "C15": {"Vzz_1e21_V_per_m2": 2.93, "asymmetry": 0.13}, "C16": {"Vzz_1e21_V_per_m2": 3.03, "asymmetry": 0.12}, "C17": {"Vzz_1e21_V_per_m2": 3.04, "asymmetry": 0.12}, "C18": {"Vzz_1e21_V_per_m2": 3.0, "asymmetry": 0.14}, "H1": {"Vzz_1e21_V_per_m2": 2.96, "asymmetry": 0.06, "isotope": "2H", "quadrupole_coupling_size_MHz": 0.205, "highest_NQR_line_MHz": 0.156}, "H2": {"Vzz_1e21_V_per_m2": 2.74, "asymmetry": 0.02, "isotope": "2H", "quadrupole_coupling_size_MHz": 0.189, "highest_NQR_line_MHz": 0.143}, "H3": {"Vzz_1e21_V_per_m2": 2.66, "asymmetry": 0.08, "isotope": "2H", "quadrupole_coupling_size_MHz": 0.184, "highest_NQR_line_MHz": 0.142}, "H4": {"Vzz_1e21_V_per_m2": 2.95, "asymmetry": 0.06, "isotope": "2H", "quadrupole_coupling_size_MHz": 0.204, "highest_NQR_line_MHz": 0.156}, "H5": {"Vzz_1e21_V_per_m2": 2.77, "asymmetry": 0.09, "isotope": "2H", "quadrupole_coupling_size_MHz": 0.192, "highest_NQR_line_MHz": 0.148}, "H6": {"Vzz_1e21_V_per_m2": 2.88, "asymmetry": 0.1, "isotope": "2H", "quadrupole_coupling_size_MHz": 0.199, "highest_NQR_line_MHz": 0.154}, "H7": {"Vzz_1e21_V_per_m2": 2.87, "asymmetry": 0.02, "isotope": "2H", "quadrupole_coupling_size_MHz": 0.198, "highest_NQR_line_MHz": 0.149}, "H8": {"Vzz_1e21_V_per_m2": 2.85, "asymmetry": 0.03, "isotope": "2H", "quadrupole_coupling_size_MHz": 0.197, "highest_NQR_line_MHz": 0.15}, "H9": {"Vzz_1e21_V_per_m2": 2.86, "asymmetry": 0.02, "isotope": "2H", "quadrupole_coupling_size_MHz": 0.198, "highest_NQR_line_MHz": 0.149}, "H10": {"Vzz_1e21_V_per_m2": 2.75, "asymmetry": 0.02, "isotope": "2H", "quadrupole_coupling_size_MHz": 0.19, "highest_NQR_line_MHz": 0.144}, "H11": {"Vzz_1e21_V_per_m2": 2.7, "asymmetry": 0.08, "isotope": "2H", "quadrupole_coupling_size_MHz": 0.187, "highest_NQR_line_MHz": 0.144}, "H12": {"Vzz_1e21_V_per_m2": 2.92, "asymmetry": 0.07, "isotope": "2H", "quadrupole_coupling_size_MHz": 0.202, "highest_NQR_line_MHz": 0.155}, "H13": {"Vzz_1e21_V_per_m2": 2.77, "asymmetry": 0.03, "isotope": "2H", "quadrupole_coupling_size_MHz": 0.191, "highest_NQR_line_MHz": 0.145}, "H14": {"Vzz_1e21_V_per_m2": 2.88, "asymmetry": 0.06, "isotope": "2H", "quadrupole_coupling_size_MHz": 0.199, "highest_NQR_line_MHz": 0.152}, "H15": {"Vzz_1e21_V_per_m2": 2.85, "asymmetry": 0.06, "isotope": "2H", "quadrupole_coupling_size_MHz": 0.197, "highest_NQR_line_MHz": 0.151}, "H16": {"Vzz_1e21_V_per_m2": 2.79, "asymmetry": 0.03, "isotope": "2H", "quadrupole_coupling_size_MHz": 0.193, "highest_NQR_line_MHz": 0.146}, "H17": {"Vzz_1e21_V_per_m2": 2.84, "asymmetry": 0.04, "isotope": "2H", "quadrupole_coupling_size_MHz": 0.196, "highest_NQR_line_MHz": 0.149}, "H18": {"Vzz_1e21_V_per_m2": 2.84, "asymmetry": 0.05, "isotope": "2H", "quadrupole_coupling_size_MHz": 0.196, "highest_NQR_line_MHz": 0.15}, "H19": {"Vzz_1e21_V_per_m2": 2.78, "asymmetry": 0.03, "isotope": "2H", "quadrupole_coupling_size_MHz": 0.192, "highest_NQR_line_MHz": 0.146}, "H20": {"Vzz_1e21_V_per_m2": 2.88, "asymmetry": 0.07, "isotope": "2H", "quadrupole_coupling_size_MHz": 0.199, "highest_NQR_line_MHz": 0.153}, "O": {"Vzz_1e21_V_per_m2": 17.6, "asymmetry": 0.73, "Vzz_axis": "at 32° to its shortest bond (to C)", "isotope": "17O", "quadrupole_coupling_size_MHz": 10.9, "highest_NQR_line_MHz": 3.02}}}, "ground_state": {"method": "r²SCAN+rVV10", "program": "dft", "energy_above_hull_meV_per_atom": 147, "magnetic_order": "none"}, "notes_on_the_results": {"notes": ["By Löwdin's projections, O's p orbital along the axis of Vzz holds 1.25 electrons, and the two across it 1.73 each on average. These counts move charge from anions to cations, so they compare only between sites with like neighbours, and to about 0.03 electron. In our tests such counts followed large changes of a gradient, but not always those of about 10%.", "The remaining notes are on the crystal's structure and ground state.", "Its volume ends 9% smaller and its cell's a ends 8% shorter than in the measured structure from which it began. The calculation leaves out thermal and zero-point expansion."]}, "run_times": {"this_property": ["r²SCAN+rVV10 single point with electric field gradients (78 atoms, 60 k-points): 33 s on 16 vCPUs (Intel Xeon).", "r²SCAN+rVV10 single point (78 atoms, 60 k-points): 59 s on 16 vCPUs (Intel Xeon).", "Together these used 25 vCPU-minutes."]}}